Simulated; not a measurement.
{"series": "The cleavage of NbAs-type TaP", "what_changes": "the plane", "about": "These values are gathered from the members' own records, and the series may have further members that aren't given here. A pair of members is compared in the methods that have both. The methods disagree on it if two put it in opposite orders, each by more than any stated margin, and it's otherwise too close to tell if one is within that margin. Signs are counted likewise. A percentage is null where the mean size is within the margin. Agreement between methods doesn't show that they're right.", "quantities": [{"quantity": "the lowest relaxed work of separation, in J/m²", "methods_and_checks": ["The work of separation is the energy to part the crystal at a cut, per unit area, and so is the sum of the two new faces' energies. The rigid one moves the two sides apart with no atom relaxed, and the traction is its slope with the opening. r²SCAN relaxed a member in VASP 6.6.1 (a patched build), and any other functional is a single point on its structures, strained to its own lattice but for HSE06 and r²SCAN+rVV10. The main method missed its check against published measurements, most of them taken from abstracts or at second hand: Griffith's toughness was off by 64% (1.3 MPa√m) at the median of 12 measured planes of metallic crystals, and too low in 9, as plastic flow adds to the real one, and the order was right in 60% of the pairs whose measurements differ by over 30%. The plane of lowest toughness was one that is seen to cleave most readily in 36 of 47 crystals."], "members": [{"member": "(0 0 1)", "note": "From either of two starts, a single point for PBEsol's value kept under half the moments of the state that it repeats, so it may be another magnetic state's. From either of two starts, a single point for RPBE's value kept under half the moments of the state that it repeats, so it may be another magnetic state's. r²SCAN gave the host's atoms at the faces moments of up to 0.64 μB, though the crystal isn't a magnet. It tends to overstate metals' magnetism. Even in the plane's own cell, the clean faces are a reconstruction that the search found, and which may need heat to form. Relaxed as they were cut, their work without spin is 1.75 J/m², or 49%, higher.", "r2SCAN": 3.57, "PBEsol": 3.88, "RPBE": 3.0, "r2SCAN+rVV10": 4.1}, {"member": "(1 0 0)", "note": "No wider cell was searched. From either of two starts, a single point for PBEsol's value kept under half the moments of the state that it repeats, so it may be another magnetic state's. r²SCAN gave the host's atoms at the faces moments of up to 0.5 μB, though the crystal isn't a magnet. It tends to overstate metals' magnetism. Even in the plane's own cell, the clean faces are a reconstruction that the search found, and which may need heat to form. Relaxed as they were cut, their work without spin is 0.87 J/m², or 17%, higher.", "r2SCAN": 5.05, "PBEsol": 5.43, "RPBE": 4.33, "r2SCAN+rVV10": 5.63}], "agreement": {"margin": 0.03, "all methods": {"on_each_member's_sign": {"agree": 2, "disagree": 0}, "on_each_pair's_order": {"agree": 1, "disagree": 0}}, "PBEsol against r2SCAN": {"on_each_member's_sign": {"agree": 2, "disagree": 0}, "on_each_pair's_order": {"agree": 1, "disagree": 0}, "mean_difference": 0.345, "mean_absolute_difference_as_percent_of_the_mean_size": 8.0, "mean_absolute_difference_in_changes_between_members_as_percent_of_their_mean_size": 4.7}, "RPBE against r2SCAN": {"on_each_member's_sign": {"agree": 2, "disagree": 0}, "on_each_pair's_order": {"agree": 1, "disagree": 0}, "mean_difference": -0.645, "mean_absolute_difference_as_percent_of_the_mean_size": 15.0, "mean_absolute_difference_in_changes_between_members_as_percent_of_their_mean_size": 10.1}, "r2SCAN+rVV10 against r2SCAN": {"on_each_member's_sign": {"agree": 2, "disagree": 0}, "on_each_pair's_order": {"agree": 1, "disagree": 0}, "mean_difference": 0.555, "mean_absolute_difference_as_percent_of_the_mean_size": 12.9, "mean_absolute_difference_in_changes_between_members_as_percent_of_their_mean_size": 3.4}}}, {"quantity": "the rigid work of separation, in J/m²", "methods_and_checks": ["The work of separation is the energy to part the crystal at a cut, per unit area, and so is the sum of the two new faces' energies. The rigid one moves the two sides apart with no atom relaxed, and the traction is its slope with the opening. r²SCAN relaxed a member in VASP 6.6.1 (a patched build), and any other functional is a single point on its structures, strained to its own lattice but for HSE06 and r²SCAN+rVV10. The main method missed its check against published measurements, most of them taken from abstracts or at second hand: Griffith's toughness was off by 64% (1.3 MPa√m) at the median of 12 measured planes of metallic crystals, and too low in 9, as plastic flow adds to the real one, and the order was right in 60% of the pairs whose measurements differ by over 30%. The plane of lowest toughness was one that is seen to cleave most readily in 36 of 47 crystals."], "members": [{"member": "(0 0 1)", "note": "From either of two starts, a single point for PBEsol's value kept under half the moments of the state that it repeats, so it may be another magnetic state's. From either of two starts, a single point for RPBE's value kept under half the moments of the state that it repeats, so it may be another magnetic state's. r²SCAN gave the host's atoms at the faces moments of up to 0.64 μB, though the crystal isn't a magnet. It tends to overstate metals' magnetism. Even in the plane's own cell, the clean faces are a reconstruction that the search found, and which may need heat to form. Relaxed as they were cut, their work without spin is 1.75 J/m², or 49%, higher.", "r2SCAN": 5.38, "PBEsol": 5.57, "RPBE": 4.66, "r2SCAN+rVV10": 5.94}, {"member": "(1 0 0)", "note": "No wider cell was searched. From either of two starts, a single point for PBEsol's value kept under half the moments of the state that it repeats, so it may be another magnetic state's. r²SCAN gave the host's atoms at the faces moments of up to 0.5 μB, though the crystal isn't a magnet. It tends to overstate metals' magnetism. Even in the plane's own cell, the clean faces are a reconstruction that the search found, and which may need heat to form. Relaxed as they were cut, their work without spin is 0.87 J/m², or 17%, higher.", "r2SCAN": 6.33, "PBEsol": 6.57, "RPBE": 5.5, "r2SCAN+rVV10": 6.92}], "agreement": {"margin": 0.03, "all methods": {"on_each_member's_sign": {"agree": 2, "disagree": 0}, "on_each_pair's_order": {"agree": 1, "disagree": 0}}, "PBEsol against r2SCAN": {"on_each_member's_sign": {"agree": 2, "disagree": 0}, "on_each_pair's_order": {"agree": 1, "disagree": 0}, "mean_difference": 0.215, "mean_absolute_difference_as_percent_of_the_mean_size": 3.7, "mean_absolute_difference_in_changes_between_members_as_percent_of_their_mean_size": 5.3}, "RPBE against r2SCAN": {"on_each_member's_sign": {"agree": 2, "disagree": 0}, "on_each_pair's_order": {"agree": 1, "disagree": 0}, "mean_difference": -0.775, "mean_absolute_difference_as_percent_of_the_mean_size": 13.2, "mean_absolute_difference_in_changes_between_members_as_percent_of_their_mean_size": 11.6}, "r2SCAN+rVV10 against r2SCAN": {"on_each_member's_sign": {"agree": 2, "disagree": 0}, "on_each_pair's_order": {"agree": 1, "disagree": 0}, "mean_difference": 0.575, "mean_absolute_difference_as_percent_of_the_mean_size": 9.8, "mean_absolute_difference_in_changes_between_members_as_percent_of_their_mean_size": 3.2}}}, {"quantity": "the peak of the rigid traction, in GPa", "methods_and_checks": ["The work of separation is the energy to part the crystal at a cut, per unit area, and so is the sum of the two new faces' energies. The rigid one moves the two sides apart with no atom relaxed, and the traction is its slope with the opening. r²SCAN relaxed a member in VASP 6.6.1 (a patched build), and any other functional is a single point on its structures, strained to its own lattice but for HSE06 and r²SCAN+rVV10. The main method missed its check against published measurements, most of them taken from abstracts or at second hand: Griffith's toughness was off by 64% (1.3 MPa√m) at the median of 12 measured planes of metallic crystals, and too low in 9, as plastic flow adds to the real one, and the order was right in 60% of the pairs whose measurements differ by over 30%. The plane of lowest toughness was one that is seen to cleave most readily in 36 of 47 crystals."], "members": [{"member": "(0 0 1)", "note": "From either of two starts, a single point for PBEsol's value kept under half the moments of the state that it repeats, so it may be another magnetic state's. From either of two starts, a single point for RPBE's value kept under half the moments of the state that it repeats, so it may be another magnetic state's. r²SCAN gave the host's atoms at the faces moments of up to 0.64 μB, though the crystal isn't a magnet. It tends to overstate metals' magnetism. Even in the plane's own cell, the clean faces are a reconstruction that the search found, and which may need heat to form. Relaxed as they were cut, their work without spin is 1.75 J/m², or 49%, higher.", "r2SCAN": 39.0, "PBEsol": 40.0, "RPBE": 35.1, "r2SCAN+rVV10": 40.4}, {"member": "(1 0 0)", "note": "No wider cell was searched. From either of two starts, a single point for PBEsol's value kept under half the moments of the state that it repeats, so it may be another magnetic state's. r²SCAN gave the host's atoms at the faces moments of up to 0.5 μB, though the crystal isn't a magnet. It tends to overstate metals' magnetism. Even in the plane's own cell, the clean faces are a reconstruction that the search found, and which may need heat to form. Relaxed as they were cut, their work without spin is 0.87 J/m², or 17%, higher.", "r2SCAN": 42.5, "PBEsol": 44.0, "RPBE": 38.6, "r2SCAN+rVV10": 43.9}], "agreement": {"margin": 0.3, "all methods": {"on_each_member's_sign": {"agree": 2, "disagree": 0}, "on_each_pair's_order": {"agree": 1, "disagree": 0}}, "PBEsol against r2SCAN": {"on_each_member's_sign": {"agree": 2, "disagree": 0}, "on_each_pair's_order": {"agree": 1, "disagree": 0}, "mean_difference": 1.25, "mean_absolute_difference_as_percent_of_the_mean_size": 3.1, "mean_absolute_difference_in_changes_between_members_as_percent_of_their_mean_size": 14.3}, "RPBE against r2SCAN": {"on_each_member's_sign": {"agree": 2, "disagree": 0}, "on_each_pair's_order": {"agree": 1, "disagree": 0}, "mean_difference": -3.9, "mean_absolute_difference_as_percent_of_the_mean_size": 9.6, "mean_absolute_difference_in_changes_between_members_as_percent_of_their_mean_size": 0.0}, "r2SCAN+rVV10 against r2SCAN": {"on_each_member's_sign": {"agree": 2, "disagree": 0}, "on_each_pair's_order": {"agree": 1, "disagree": 0}, "mean_difference": 1.4, "mean_absolute_difference_as_percent_of_the_mean_size": 3.4, "mean_absolute_difference_in_changes_between_members_as_percent_of_their_mean_size": 0.0}}}, {"quantity": "Griffith's toughness at its least, in MPa√m", "methods_and_checks": ["The work of separation is the energy to part the crystal at a cut, per unit area, and so is the sum of the two new faces' energies. The rigid one moves the two sides apart with no atom relaxed, and the traction is its slope with the opening. r²SCAN relaxed a member in VASP 6.6.1 (a patched build), and any other functional is a single point on its structures, strained to its own lattice but for HSE06 and r²SCAN+rVV10. The main method missed its check against published measurements, most of them taken from abstracts or at second hand: Griffith's toughness was off by 64% (1.3 MPa√m) at the median of 12 measured planes of metallic crystals, and too low in 9, as plastic flow adds to the real one, and the order was right in 60% of the pairs whose measurements differ by over 30%. The plane of lowest toughness was one that is seen to cleave most readily in 36 of 47 crystals."], "members": [{"member": "(0 0 1)", "note": "From either of two starts, a single point for PBEsol's value kept under half the moments of the state that it repeats, so it may be another magnetic state's. From either of two starts, a single point for RPBE's value kept under half the moments of the state that it repeats, so it may be another magnetic state's. r²SCAN gave the host's atoms at the faces moments of up to 0.64 μB, though the crystal isn't a magnet. It tends to overstate metals' magnetism. Even in the plane's own cell, the clean faces are a reconstruction that the search found, and which may need heat to form. Relaxed as they were cut, their work without spin is 1.75 J/m², or 49%, higher.", "r2SCAN": 1.02}, {"member": "(1 0 0)", "note": "No wider cell was searched. From either of two starts, a single point for PBEsol's value kept under half the moments of the state that it repeats, so it may be another magnetic state's. r²SCAN gave the host's atoms at the faces moments of up to 0.5 μB, though the crystal isn't a magnet. It tends to overstate metals' magnetism. Even in the plane's own cell, the clean faces are a reconstruction that the search found, and which may need heat to form. Relaxed as they were cut, their work without spin is 0.87 J/m², or 17%, higher.", "r2SCAN": 1.27}]}]}